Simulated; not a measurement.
{"material": "A free film of tetragonal (P4₂/nmc) Hf0.5Zr0.5O2 with (101) faces, 5 layers of cations thick, at its crystal's own lattice, with 1 × (O replaced by 2 Cl) on each face of the cell", "series": ["A free film of tetragonal (P4₂/nmc) Hf0.5Zr0.5O2 with (101) faces, 5 layers of cations thick, at its crystal's own lattice, with both faces ended alike. What changes is the ending.", "A free film of a compound in the phase tetragonal (P4₂/nmc) with (101) faces, 5 layers of cations thick, at its crystal's own lattice, with 1 × (O replaced by 2 Cl) on each face of the cell. What changes is the compound.", "A free film of Hf0.5Zr0.5O2 with faces that come from the fluorite cube's {111}, 5 layers of cations thick, at its crystal's own lattice, with 1 × (O replaced by 2 Cl) on each face of the cell. What changes is the phase and its face."], "method": "Plane-wave PAW DFT in VASP 6.6.1, with static nuclei and a 600 eV cutoff, on a neutral periodic film of Hf10Zr10O38Cl4 with 14 Å of vacuum and a dipole correction. It was cut from the crystal's r²SCAN+rVV10 structure (indexed on a cell of 3.580, 3.580 and 5.181 Å at 90.0°, 90.0° and 90.0°), with a face of 7.159 × 7.243 Å at 60.4°. Hf and Zr fill alternate planes, which cross the film. Energies are on a 1×2 k-mesh that is shifted off Γ. Levels are on a 2×2 one with Γ, which can miss a band's edge, and so are HSE06's energies, as differences from r²SCAN+rVV10's. One-shot HSE06 is HSE06's energy and levels on r²SCAN+rVV10's orbitals, without self-consistency. There is no vibrational energy, substrate or electrode. The learned potential PET-MAD, with an electrostatic term of ours, relaxed 858 arrangements of a face on 1 cut of the crystal, with the inside held, and then 36 whole films. It also relaxed 1 start made from the forms that like films take at another thickness or strain, in a smaller cell or in a like compound, or from its own with Hf and Zr exchanged. With steps from PET-MAD, r²SCAN+rVV10 relaxed 4 structures, and this is the lowest that keeps the phase. The others ended +0.02, +0.03 and +0.20 eV from it. No larger cell was searched, and no other phase unless this film or a like one fell into it. Every atom was free, with no symmetry. The other functionals' values are single points on that structure and on its crystal's. By our own marks, a film keeps its phase if at most a twentieth of its middle layers' bonds break, as few are new, and as vectors they lie within 0.3 Å of the crystal's on average, and keep 40% of the differences between their lengths. A bond that moves by over 1.2 Å counts as broken.", "known_errors": ["We have no measured energy for this sort of ending.", "The crystals' ionisation energies in HSE06, one-shot or self-consistent, against 9 from photoemission on oxides and GaN: 7% off on average (our mark is 10%), and 3 are too large in size; the changes between them are 71% off (mark 50%), and 24 of 27 go the right way. This missed our marks.", "A search with twice the effort, from another seed, found a lower form, by over 0.02 J/m², in 3 of 34 films with an ending or moved ions that keep their phase. The largest gain was 0.09 J/m², or 8% of their mean surface energy.", "The records give the forms so found, but a film with no such start may have missed as much.", "In PBEsol, Quantum ESPRESSO's energies for each area differ from VASP's by 1.1% on average, in 82 of our bare films.", "On average over the 306 of our bare Hf0.5Zr0.5O2 films that had both, one-shot HSE06 differs from self-consistent HSE06 by 0.2% in the energy for each area, +0.05 eV (+0.6%) in the ionisation energy and +0.13 eV (+2.4%) in the gap."], "doubts": ["Some of these results are doubtful; see the notes after them."], "thickness_at_the_crystal's_density_nm": 1.47, "r²SCAN+rVV10_phase": "Of the 64 bonds that its middle has as cut, it has broken 0, and it has made 0 new. As vectors they lie 0.07 Å from the crystal's, and have 98% of the differences between their lengths. The coordination there is 6.7. So it keeps its phase.", "energies": {"about": "The film's energy over that of its crystal and the gases, for the area of its two faces, so it's their mean. The cell takes up 4 HCl and gives off 2 H2O, as free molecules at 0 K.", "surface_energy_J_per_m2": {"r²SCAN+rVV10": 0.699, "r²SCAN": 0.534, "PBEsol": 0.499, "LDA": 0.634, "one-shot HSE06": 0.453, "spread_as_percent_of_the_main_value": 35}, "the_compound's_usual_phase": "monoclinic (P2₁/c)", "the_film's_energy_over_that_phase's_crystal_and_the_gases_meV_per_cation": {"r²SCAN+rVV10": 291.6, "r²SCAN": 264.3, "PBEsol": 247.2, "LDA": 263.1, "one-shot HSE06": 253.5}, "its_own_crystal's_part_of_that_meV_per_cation": {"r²SCAN+rVV10": 94.9, "r²SCAN": 114.1, "PBEsol": 106.6, "LDA": 84.7, "one-shot HSE06": 125.9}, "coverage": "2.22 × (O replaced by 2 Cl) per nm²", "energy_of_the_change_from_the_bare_film_eV": {"for": "each (O replaced by 2 Cl)", "r²SCAN+rVV10": -2.275, "r²SCAN": -2.089, "PBEsol": -2.019, "LDA": -2.279, "one-shot HSE06": -2.044, "methods_agree_on_the_sign": "yes"}}, "r²SCAN+rVV10_stress": {"about": "The film's stress beyond its crystal's, as the mean of its two faces. It's positive where a face would shrink, and x is along the cell's first axis.", "surface_stress_N_per_m": {"xx": 1.61, "yy": 2.83, "xy": 0.16}}, "levels_eV": {"the_top's_vacuum_over_the_bottom's": {"r²SCAN+rVV10": -0.03, "r²SCAN": -0.03, "PBEsol": -0.02, "LDA": -0.02}, "about_the_edges": "Against the vacuum beside each face. The film's own edges are its last filled and first empty levels, wherever in the film they lie. The crystal's edges are those of the bulk, placed by the mean potential at the middle layers' cations, so they leave out surface states and confinement.", "the_film's_own_edges": {"r²SCAN+rVV10": {"top": {"ionisation_energy": 7.85, "electron_affinity": 3.8}, "bottom": {"ionisation_energy": 7.87, "electron_affinity": 3.83}, "gap": 4.04}, "one-shot HSE06": {"top": {"ionisation_energy": 8.52, "electron_affinity": 3.3}, "bottom": {"ionisation_energy": 8.55, "electron_affinity": 3.33}, "gap": 5.23}}, "the_crystal's_edges": {"r²SCAN+rVV10": {"top": {"ionisation_energy": 8.69, "electron_affinity": 3.86}, "bottom": {"ionisation_energy": 8.71, "electron_affinity": 3.89}, "gap": 4.82}, "one-shot HSE06": {"top": {"ionisation_energy": 9.39, "electron_affinity": 3.36}, "bottom": {"ionisation_energy": 9.41, "electron_affinity": 3.38}, "gap": 6.03}}, "change_in_the_crystal's_ionisation_energy_from_the_bare_film_as_the_faces'_mean": {"r²SCAN+rVV10": 1.06, "one-shot HSE06": 1.06, "methods_agree_on_the_sign": "yes"}}, "r²SCAN+rVV10_structure": {"about": "Coordinations are Hoppe's effective ones, with their weighted bond lengths. An anion's charge is Bader's, with its hydrogens'. A face's anions are those down to 1.2 Å under its outer layer of cations.", "space_group_within_0.05_A": "P1", "its_cut_leaves_two_like_faces": true, "the_crystal": {"coordination": 6.7, "bond_A": 2.15, "bader_charge_e": 2.68, "anions": ["8 O on 4 cations at 2.22 Å, -1.34 e"]}, "layers_of_cations_from_the_top": {"coordination": [5.9, 6.7, 6.7, 6.7, 6.0], "bond_A": [2.17, 2.149, 2.152, 2.148, 2.17], "bader_charge_e": [2.63, 2.68, 2.68, 2.68, 2.63]}, "spacings_between_them_A": [2.953, 2.95, 2.95, 2.949], "their_changes_from_the_crystal's_percent": [0.3, 0.2, 0.2, 0.1], "each_face's_anions_and_any_foreign_ones_inside": {"top": ["1 Cl on 1 cation at 2.39 Å, -0.64 e", "1 Cl on 3 cations at 2.78 Å, -0.70 e", "5 O on 3 cations at 2.14 Å, -1.32 e", "2 O on 4 cations at 2.22 Å, -1.34 e"], "bottom": ["1 Cl on 1 cation at 2.41 Å, -0.63 e", "1 Cl on 3 cations at 2.78 Å, -0.70 e", "6 O on 3 cations at 2.15 Å, -1.33 e", "1 O on 4 cations at 2.17 Å, -1.32 e"]}, "cell_A": [[7.159, 0.0, 0.0], [3.58, 6.297, 0.0], [0.0, 0.0, 31.1]], "fractional_positions": {"Cl": "0.3764 0.3713 0.7745; 0.8796 0.6336 0.7426; 0.5367 0.0107 0.2565; 0.0312 0.2867 0.2255", "O": "0.4534 0.6205 0.7089; 0.9545 0.0891 0.7070; 0.4555 0.0652 0.7061; 0.0953 0.3278 0.6696; 0.5928 0.2799 0.6681; 0.1101 0.7144 0.6653; 0.6712 0.7259 0.6582; 0.2648 0.9486 0.6256; 0.7839 0.9592 0.6196; 0.8004 0.3824 0.6161; 0.2978 0.4038 0.6073; 0.4423 0.6223 0.5758; 0.9345 0.6157 0.5753; 0.4689 0.0502 0.5671; 0.9852 0.0484 0.5656; 0.1123 0.2794 0.5285; 0.6082 0.2775 0.5268; 0.1423 0.7129 0.5197; 0.6404 0.7170 0.5178; 0.7809 0.9403 0.4813; 0.2774 0.9444 0.4802; 0.8132 0.3739 0.4720; 0.3094 0.3715 0.4710; 0.4286 0.6058 0.4336; 0.9564 0.5998 0.4322; 0.4849 0.0416 0.4246; 0.9795 0.0353 0.4233; 0.1247 0.2539 0.3900; 0.6200 0.2753 0.3839; 0.6419 0.6893 0.3806; 0.1531 0.7027 0.3734; 0.7342 0.9335 0.3415; 0.3181 0.9328 0.3342; 0.8269 0.3761 0.3311; 0.3264 0.3340 0.3290; 0.9644 0.5939 0.2939; 0.9731 0.0238 0.2921; 0.4697 0.5683 0.2913", "Hf": "0.3022 0.4179 0.6991; 0.7749 0.4253 0.6839; 0.1213 0.7469 0.5972; 0.6225 0.7545 0.5934; 0.9651 0.0733 0.5006; 0.4599 0.0774 0.4995; 0.8139 0.3915 0.4070; 0.3012 0.4002 0.4042; 0.6505 0.7090 0.3152; 0.1537 0.7171 0.3094", "Zr": "0.2790 0.9262 0.6902; 0.7727 0.9445 0.6848; 0.1219 0.2549 0.5957; 0.6133 0.2582 0.5920; 0.9638 0.5751 0.5000; 0.4559 0.5818 0.4987; 0.7993 0.8992 0.4059; 0.3019 0.9070 0.4022; 0.6497 0.2270 0.3147; 0.1220 0.2346 0.3008"}}, "notes_on_the_results": {"doubts": ["The bare film that its change counts from is only metastable, 0.03 J/m² over one that has left the phase, in r²SCAN+rVV10."]}, "run_times": ["a crystal's r²SCAN+rVV10 relaxation in VASP, with steps from PET-MAD, 2 runs (12 atoms): 246 to 255 s each on 16 vCPUs (AMD EPYC).", "a search of the faces with the learned potential PET-MAD, 5 runs (60 to 62 atoms): 301 to 515 s each on 16 vCPUs (AMD EPYC, Intel Xeon).", "a film's r²SCAN+rVV10 relaxation in VASP, with steps from PET-MAD, 10 runs (60 to 62 atoms): 713 to 1,944 s each on 16 vCPUs (AMD EPYC, Intel Xeon).", "relaxations with the learned potential PET-MAD, 3 runs (60 to 62 atoms): 62 to 79 s each on 8 vCPUs (AMD EPYC, Intel Xeon).", "a film's single points in VASP, in r²SCAN+rVV10, r²SCAN, PBEsol and the LDA, with Bader's charges by critic2, 2 runs (60 to 62 atoms): 989 to 1,196 s each on 16 vCPUs (AMD EPYC, Intel Xeon).", "a film's one-shot HSE06 single point in VASP, after one in r²SCAN+rVV10, 2 runs (60 to 62 atoms): 1,426 to 1,446 s each on 16 vCPUs (AMD EPYC, Intel Xeon).", "a crystal's single points in VASP, in r²SCAN+rVV10, r²SCAN, PBEsol and the LDA, with Bader's charges by critic2 (12 atoms): 261 s on 8 vCPUs (AMD EPYC).", "a crystal's one-shot HSE06 single point in VASP, after one in r²SCAN+rVV10, 3 runs (12 atoms): 203 to 313 s each on 8 vCPUs (AMD EPYC).", "a crystal's single points in VASP, in r²SCAN+rVV10, r²SCAN, PBEsol and the LDA, with Bader's charges by critic2, 2 runs (12 atoms): 192 to 322 s each on 16 vCPUs (AMD EPYC).", "a molecule's r²SCAN+rVV10 relaxation in VASP, and its single points in the other functionals, 2 runs (2 to 3 atoms): 239 to 457 s each on 16 vCPUs (AMD EPYC)."]}